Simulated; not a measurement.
{"formula": "CaV4O10", "space_group": "Pmm2", "property": "magnetic ground state among collinear orders", "method": {"name": "r²SCAN+U (U = 1 eV on V)", "program": "dft", "known_error": "On oxides and halides with a U in our tests, it told rightly whether a magnet has a net moment or is an antiferromagnet in 158 of 184, missed measured ordered moments by 0.3 μB on average, and gave an order to 10 of 11 that really have none. Its competing phases and elements may have used any of our builds. Put on one zero, their energies agreed within 0.13 meV per atom in nine of ten, but about one magnetic run in fifty ended in another state."}, "notes": ["The moments are spins alone, and a site's is that within a sphere whose radius is about 0.4 of its atom's shortest bond.", "A label such as V2 counts that element's sites, in the structure's order.", "A U can give moments to a compound with one d electron that really has none, as it does the metal SrVO₃, and VO₂, whose ions really pair.", "With a U, an order of the d orbitals can distort a crystal far more than it really does."], "caution": "Some of these results are doubtful; see the notes after them.", "structure": {"cell": {"a": 3.578, "b": 11.288, "c": 4.811}, "sites": [["Ca", "1a", 0, 0, 0], ["V", "2g", 0, 0.3491, 0.2209], ["V", "2h", 0.5, 0.1553, 0.4619], ["O", "1b", 0, 0.5, 0.3258], ["O", "1c", 0.5, 0, 0.31], ["O", "2g", 0, 0.1768, 0.3202], ["O", "2g", 0, 0.35, 0.8939], ["O", "2h", 0.5, 0.1276, 0.798], ["O", "2h", 0.5, 0.3217, 0.3333]], "relaxed_in": "r²SCAN+U (U = 1 eV on V)", "starting_structure": "a calculated one from the Alexandria database"}, "values": {"magnetic_order": "antiferromagnetic", "kind_of_order_is_decided_in_this_method": true, "net_moment_μB_per_formula_unit": 0.0, "site_moments_μB": {"V2": [0.69, -0.69], "O5": [0.08, -0.08]}, "list_of_orders": [{"order": "the ground state's order (spins opposed in all of the V2–V2 pairs at 3.51 Å, all at 3.58 Å, all at 4.81 Å and all at 7.78 Å)", "energy_meV_per_magnetic_atom": -24}, {"order": "spins opposed in all of the V2–V2 pairs at 3.51 Å, all at 3.58 Å, all at 4.81 Å and none at 7.78 Å", "energy_meV_per_magnetic_atom": -24}, {"order": "spins opposed in all of the V2–V2 pairs at 3.51 Å, all at 3.58 Å, none at 4.81 Å and none at 7.78 Å", "energy_meV_per_magnetic_atom": -24}, {"order": "spins opposed in all of the V2–V2 pairs at 3.51 Å, none at 3.58 Å, none at 4.81 Å and all at 7.78 Å", "energy_meV_per_magnetic_atom": -18.9}, {"order": "parallel spins", "energy_meV_per_magnetic_atom": 0}]}, "ground_state": {"method": "r²SCAN+U", "program": "dft", "energy_above_hull_meV_per_atom": 39}, "notes_on_the_results": {"notes": ["By their coarse meshes of k-points, the list's energies can be several meV off.", "The crystal's relaxation began in space group Amm2 with 15 atoms in the primitive cell, and didn't keep that symmetry.", "Learned potentials relaxed some other structures of this formula and put them higher, and DFT didn't calculate them, so one may still be lower.", "Spins are opposed in all of the V2–V2 pairs at 3.51 Å and in all at 3.58 Å.", "This is the lowest state found from 33 collinear starts. The list's distances and energies, per magnetic atom, are from rougher runs with fewer k-points, on one structure close to the final one. With the two compared states relaxed and with the full k-points, this state lies 23 meV per magnetic atom below parallel spins. The list leaves out further states, from −18.8 up. In the list, the state at 0 is a metal. The atoms that count as magnetic here are half of the V.", "Parallel spins gain 379 meV per magnetic atom by a distortion that changes the crystal's symmetry, to which an opposed order led, and the comparison allows for that.", "The electrons with a U may settle in several states, and this is the lowest that a search found in this cell. The orbitals with a U have less symmetry than the starting structure, and the atoms were free to follow."]}}